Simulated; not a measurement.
{"formula": "La2BiSb", "space_group": "R-3m", "property": "band gap", "method": {"name": "HSE06, without phonons or spin–orbit coupling, but for the values that name the coupling", "program": "dft", "known_error": "In our tests HSE06 closed several narrow gaps, of up to 0.3 eV, and an optical one of 0.75 eV. A zero can also be false where the real crystal has a lower symmetry."}, "values": {"band_gap_eV": 0.0, "band_gap_with_spin_orbit_eV": 0.0}, "structure": {"cell": {"a": 4.651, "c": 22.792}, "sites": [["La", "6c", 0, 0, 0.2486], ["Bi", "3a", 0, 0, 0], ["Sb", "3b", 0, 0, 0.5]], "relaxed_in": "r²SCAN+rVV10", "starting_structure": "a calculated one from the Alexandria database"}, "ground_state": {"method": "r²SCAN+rVV10", "program": "dft", "energy_above_hull_meV_per_atom": 0, "band_gap_eV": 0.0, "band_gap_with_spin_orbit_eV": 0.0, "magnetic_order": "none"}, "notes_on_the_results": {"notes": ["The valence and conduction bands overlap, by at least 0.40 eV.", "When HSE06 is made self-consistent with spin–orbit coupling, any gap is still under 0.05 eV.", "The remaining notes are on the crystal's structure and ground state.", "Spin–orbit coupling takes the ground state's density of states at the Fermi level from 0.08 to 0.14 per eV per atom."]}, "run_times": {"this_property": ["HSE06 single point (4 atoms, 108 k-points): 25 s on 16 vCPUs (AMD EPYC).", "HSE06+SOC single point (4 atoms, 108 k-points): 2.2 min on 16 vCPUs (AMD EPYC).", "Together these used 42 vCPU-minutes."]}}